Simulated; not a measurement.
{"formula": "Y2Ni4RuGe3", "space_group": "P-4m2", "property": "relaxed structure and formation energy", "method": {"name": "r²SCAN", "program": "dft", "known_error": "On magnetic metals in our tests, it missed measured formation enthalpies by 0.08 eV per atom and volumes by 2% on average. Its competing phases and elements may have used any of our builds. Put on one zero, their energies agreed within 0.13 meV per atom in nine of ten, but about one magnetic run in fifty ended in another state."}, "notes": ["A learned potential took the relaxation's first steps, and DFT finished it. No distortion of lower symmetry was looked for, except any that an order of spins or orbitals brings, so the crystal may be unstable against one.", "The hull is built from a list of measured and predicted phases of these elements, in the same method. Most of those were relaxed by a learned potential and then loosely by DFT, which in a few left the potential's cell as it was.", "In our tests the cohesive energies of 22 transition metals missed by 0.4 eV per atom on average, and a compound carries its elements' errors in proportion.", "The states at the Fermi level are averaged over about 0.1 eV.", "A label such as Ni1 counts that element's sites, in the structure's order.", "Our list of phases has no other structure of this formula, so none was compared.", "The calculation leaves out spin–orbit coupling, which is strong on Ru, and can change or remove the moments, and with them the order and any gap.", "r²SCAN can give a metal moments that are too large, or that the real one lacks, and can choose the wrong order."], "structure": {"cell": {"a": 3.986, "c": 9.924}, "sites": [["Y", "2g", 0, 0.5, 0.2467], ["Ni", "1a", 0, 0, 0], ["Ni", "1b", 0.5, 0.5, 0], ["Ni", "2g", 0, 0.5, 0.6345], ["Ru", "1c", 0.5, 0.5, 0.5], ["Ge", "1d", 0, 0, 0.5], ["Ge", "2g", 0, 0.5, 0.8712]], "relaxed_in": "r²SCAN", "before_relaxation": {"source": "a calculated one from the Alexandria database", "space_group": "P-4m2", "cell": {"a": 3.992, "c": 10.098}, "sites": [["Y", "2g", 0, 0.5, 0.2472], ["Ni", "1a", 0, 0, 0], ["Ni", "1b", 0.5, 0.5, 0], ["Ni", "2g", 0, 0.5, 0.6388], ["Ru", "1c", 0.5, 0.5, 0.5], ["Ge", "1d", 0, 0, 0.5], ["Ge", "2g", 0, 0.5, 0.8715]]}}, "values": {"formation_energy_eV_per_atom": -0.58, "energy_above_hull_meV_per_atom": 52, "cohesive_energy_eV_per_atom": 5.06, "band_gap_eV": 0.0, "states_at_fermi_level_per_eV_per_atom": 0.56, "unenhanced_sommerfeld_coefficient_mJ_per_K2_per_mol_of_atoms": 1.32, "density_g_per_cm3": 7.7, "volume_Å3_per_atom": 15.77, "magnetic_order": "ferromagnetic", "kind_of_order_is_decided_in_this_method": true, "net_moment_μB_per_formula_unit": 1.75, "dimensions_of_bonding": 3, "is_polar": false, "nearest_neighbours_Å": {"Ni–Ge": 2.35, "Ni–Ru": 2.4, "Y–Ge": 3.05}, "neighbours": {"Y": "6 Ge (4 at 3.05 and 2 at 3.21 Å), 8 Ni (4 at 3.06 and 4 at 3.16 Å) and 2 Ru at 3.21 Å [1 more Ge at 3.73 Å]", "Ni1 and Ni2": "4 Ge at 2.37 Å, 4 Ni at 2.82 Å and 4 Y at 3.16 Å", "Ni3": "3 Ge (1 at 2.35 and 2 at 2.40 Å), 2 Ru at 2.40 Å and 4 Y at 3.06 Å", "Ru": "4 Ni at 2.40 Å, 4 Ge at 2.82 Å and 4 Y at 3.21 Å [distorted cuboctahedron]", "Ge1": "4 Ni at 2.40 Å, 4 Ru at 2.82 Å and 4 Y at 3.21 Å [distorted cuboctahedron]", "Ge2": "5 Ni (1 at 2.35 and 4 at 2.37 Å) and 4 Y at 3.05 Å"}, "shortest_distances_of_other_pairs_Å": {"Ge–Ge": 3.81, "Y–Y": 3.99, "Ru–Ru": 3.99}, "lowest_mixture_of_other_formulas": [{"formula": "YNi3Ge2", "space_group": "C2/m", "share_of_atoms": 0.3, "formation_energy_eV_per_atom": -0.621, "structure_is_from": "Alexandria"}, {"formula": "YNi4Ge", "space_group": "Cmmm", "share_of_atoms": 0.3, "formation_energy_eV_per_atom": -0.48, "structure_is_by_analogy": true}, {"formula": "YRu2Ge2", "space_group": "I4/mmm", "share_of_atoms": 0.25, "formation_energy_eV_per_atom": -0.705, "structure_is_from": "the Materials Project"}, {"formula": "YNiGe", "space_group": "Pnma", "share_of_atoms": 0.15, "formation_energy_eV_per_atom": -0.831, "structure_is_from": "the Materials Project"}], "energy_above_that_mixture_meV_per_atom": 52}, "notes_on_the_results": {"notes": ["The formation energy is relative to hcp Y (ferromagnetic in r²SCAN, unlike the real metal; the moments lower that metal by about 40 meV per Y atom), ferromagnetic fcc Ni, hcp Ru and diamond Ge."]}, "run_times": {"relaxation_and_ground_state": ["The learned potential PET-OMat, first guess at the structure, which DFT may not use (10 atoms): 15 s on 4 vCPUs (AMD EPYC).", "r²SCAN single point, 9 runs: from 13 s (10 atoms, 196 k-points, light settings) to 57 s (20 atoms, 98 k-points, spin-polarised, light settings) on 4 vCPUs (AMD EPYC), summing to 4.5 min.", "r²SCAN single point, 5 runs (spin-polarised): from 19 s (10 atoms, 588 k-points) to 55 s (20 atoms, 324 k-points) on 16 vCPUs (AMD EPYC), summing to 2.8 min.", "r²SCAN relaxation (10 atoms, 256 k-points, spin-polarised, 6 steps): 21 s on 16 vCPUs (AMD EPYC).", "r²SCAN single point (20 atoms, 128 k-points, spin-polarised, light settings): 63 s on 16 vCPUs (AMD EPYC).", "r²SCAN single point with band energies (10 atoms, 648 k-points, bands at 149 k-points, spin-polarised): 39 s on 16 vCPUs (AMD EPYC).", "Together these used 97 vCPU-minutes."]}}